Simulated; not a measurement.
{"formula": "KMgH9C2O10", "space_group": "P-1", "property": "relaxed structure and formation energy", "method": {"name": "r²SCAN", "program": "dft", "known_error": "On oxides and halides in our tests, it missed measured formation enthalpies by 0.07 eV per atom and volumes by 1% on average. Its competing phases and elements may have used any of our builds. Put on one zero, their energies agreed within 0.13 meV per atom in nine of ten, but about one magnetic run in fifty ended in another state."}, "notes": ["The hull is built from a list of measured and predicted phases of these elements, in the same method. Most of those were relaxed by a learned potential and then loosely by DFT, which in a few left the potential's cell as it was.", "The formation energy leaves out zero-point energy, which matters with so much hydrogen.", "A label such as H1 counts that element's sites, in the structure's order.", "Our list of phases has no other structure of this formula, so none was compared.", "The gap in r²SCAN is typically 20 to 30% too narrow, by our tests."], "caution": "Some of these results are doubtful; see the notes after them.", "structure": {"cell": {"a": 5.305, "b": 6.669, "c": 6.985, "alpha": 116.32, "beta": 90.55, "gamma": 107.5}, "sites": [["K", "1a", 0, 0, 0], ["Mg", "1h", 0.5, 0.5, 0.5], ["H", "1c", 0, 0.5, 0], ["H", "2i", 0.0034, 0.668, 0.4256], ["H", "2i", 0.195, 0.2061, 0.5991], ["H", "2i", 0.3639, 0.7472, 0.8734], ["H", "2i", 0.4245, 0.9176, 0.7609], ["C", "2i", 0.3722, 0.6938, 0.2024], ["O", "2i", 0.1374, 0.2714, 0.51], ["O", "2i", 0.1983, 0.6721, 0.0524], ["O", "2i", 0.2927, 0.5681, 0.2986], ["O", "2i", 0.3919, 0.1597, 0.7564], ["O", "2i", 0.4629, 0.7847, 0.7682]], "relaxed_in": "r²SCAN", "before_relaxation": {"source": "a calculated one from the Materials Project", "space_group": "P-1", "cell": {"a": 5.357, "b": 6.735, "c": 7.129, "alpha": 114.69, "beta": 91.1, "gamma": 107.31}, "sites": [["K", "1a", 0, 0, 0], ["Mg", "1h", 0.5, 0.5, 0.5], ["H", "1c", 0, 0.5, 0], ["H", "2i", 0.001, 0.6699, 0.4241], ["H", "2i", 0.2013, 0.2049, 0.6012], ["H", "2i", 0.3636, 0.7407, 0.8683], ["H", "2i", 0.4273, 0.9144, 0.7577], ["C", "2i", 0.3697, 0.6951, 0.2028], ["O", "2i", 0.141, 0.272, 0.5136], ["O", "2i", 0.2006, 0.667, 0.0469], ["O", "2i", 0.2883, 0.5733, 0.3026], ["O", "2i", 0.3966, 0.1561, 0.7544], ["O", "2i", 0.4633, 0.7796, 0.7646]]}}, "values": {"formation_energy_eV_per_atom": -1.45, "energy_above_hull_meV_per_atom": 1, "cohesive_energy_eV_per_atom": 4.37, "band_gap_eV": 5.79, "gap_is_direct": false, "least_direct_gap_eV": 5.83, "density_g_per_cm3": 2.04, "volume_Å3_per_atom": 9.06, "magnetic_order": "none", "dimensions_of_bonding": 3, "is_polar": false, "nearest_neighbours_Å": {"H–O": 0.98, "C–O": 1.27, "Mg–O": 2.06, "K–O": 2.85}, "neighbours": {"K": "12 O at 2.85 to 3.29 Å", "Mg": "6 O (4 at 2.06 and 2 at 2.09 Å) [MgO₆ octahedron]", "H1": "2 O at 1.21 Å (180° apart)", "H2": "1 O at 0.98 Å, facing 1 O at 1.92 Å (O–H···O 176°)", "H3, H4 and H5": "1 O at 0.98 to 0.99 Å, facing 1 O at 1.69 to 1.70 Å (O–H···O 161 to 177°)", "C": "3 O (2 at 1.27 and 1 at 1.32 Å)", "O1": "2 H at 0.98 and 0.99 Å (107° apart), 1 Mg at 2.09 Å and 1 K at 3.15 Å", "O2": "1 H at 1.21 Å, 1 C at 1.32 Å and 1 K at 2.85 Å", "O3": "1 C at 1.27 Å, 1 Mg at 2.06 Å and 1 K at 3.24 Å", "O4": "1 C at 1.27 Å and 1 K at 2.95 Å", "O5": "2 H at 0.98 and 0.99 Å (109° apart), 1 Mg at 2.06 Å and 2 K at 2.86 and 3.29 Å"}, "shortest_distances_of_other_pairs_Å": {"K–Mg": 3.81}, "lowest_mixture_of_other_formulas": [{"formula": "H2O", "space_group": "Cmc2_1", "share_of_atoms": 0.522, "formation_energy_eV_per_atom": -1.045, "structure_is_from": "the Materials Project"}, {"formula": "KHCO3", "space_group": "P-1", "share_of_atoms": 0.261, "formation_energy_eV_per_atom": -1.629, "structure_is_from": "the Materials Project"}, {"formula": "MgCO3", "space_group": "R-3c", "share_of_atoms": 0.217, "formation_energy_eV_per_atom": -2.211, "structure_is_from": "the Materials Project"}], "energy_above_that_mixture_meV_per_atom": 1}, "notes_on_the_results": {"notes": ["A learned potential took the relaxation's first steps, and DFT finished it. Its relaxation looked for no distortion of lower symmetry, except any that an order of spins or orbitals brings. A separate calculation of its harmonic phonons, in the same method, gave an imaginary mode. That may mean that the crystal would distort at 0 K. These values are for the structure as given.", "Through its 6 O, Mg shares corners with 2 C. Through its 3 O, C shares a corner with 1 Mg. That count leaves out K.", "The formation energy is relative to bcc K, hcp Mg, H₂ molecules, graphite and O₂ molecules.", "The relaxed crystal is itself among the listed phases, one from the Materials Project, and the Materials Project or the COD lists a sample in its space group.", "No moments survive from a start with parallel spins.", "The band gap is indirect, from a point near k = (0.31, 0.37, −0.28) to Γ. The least direct gap lies at Γ. Here k is in the reciprocal axes of the conventional cell."]}, "run_times": {"relaxation_and_ground_state": ["The learned potential PET-MAD, first guess at the structure, which DFT may not use (23 atoms): 12 s on 4 vCPUs (Intel Xeon).", "r²SCAN single point, 2 runs (23 atoms): 10 s (60 k-points, spin-polarised) and 11 s (210 k-points) on 16 vCPUs (AMD EPYC).", "r²SCAN relaxation (23 atoms, 60 k-points, 8 steps): 13 s on 16 vCPUs (AMD EPYC).", "r²SCAN single point with band energies, 2 runs (23 atoms, 60 k-points): 7 s (bands at 161 k-points) and 7 s (bands at 22 k-points) on 16 vCPUs (AMD EPYC).", "Together these used 14 vCPU-minutes."]}}